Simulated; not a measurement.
{"series": "A molecule breaks one of a surface atom's bonds (the etchant: HX; the proton's relay: none; the surface: Si(100)-(2×1), with one X on each dimer atom; the site: 1; the bond: to *Si (a back bond), with H going to the reacting atom; the atom's end groups: X; the atom's bonds to the solid: 3; the reacting element: C)", "what_changes": "the halogen X", "about": "These values are gathered from the members' own records, and the series may have further members that aren't given here. A pair of members is compared in the methods that have both. The methods disagree on it if two put it in opposite orders, each by more than any stated margin, and it's otherwise too close to tell if one is within that margin. Signs are counted likewise. A percentage is null where the mean size is within the margin. Agreement between methods doesn't show that they're right.", "quantities": [{"quantity": "the barrier from the lowest earlier minimum on the surface to the saddle, in eV", "methods_and_checks": ["Plane-wave PAW DFT on slabs in VASP 6.6.1, with no zero-point terms. A learned potential proposed the structures, r²SCAN+rVV10 converged them, and any other method is a single point on those. Where 17 saddles from the same search were set against experiments, mostly for small molecules on silicon and metals, r²SCAN+rVV10's energy from the gas was off by 0.38 eV on average (70% of their mean size), and too low in 16. Against seven measured activation energies of eliminations from silanes, halodisilanes and germanes in the gas, r²SCAN+rVV10 with zero-point terms was off by 0.18 eV on average (8%), and missed our mark on the changes between like reactions (0.28 eV off, or about 100% of their mean size). On those molecules ωB97M-V (7%) and CCSD(T) (5%) met our marks. The highest step of one atom's removal didn't predict the measured activation energies of eight whole etches of Si and SiO₂, and missed our mark. Three of those, all by halogens or their atoms, had a stage for which no path to a stable product was found, and the other five were off by 0.8 eV on average (about 80%). These checks, and any counts of repeated searches, are from calculations in our DFT code, another code. The quickest 26 of 28 steps that were searched afresh in both codes had the same sort of outcome, though in one a search found only a part of the path. Their r²SCAN+rVV10 barriers and other energies differed by a mean 0.018 eV (under 2%), and by at most 0.05 eV but for two reaction energies (0.13 and 0.28 eV), whose searches probably found different products. The other 2 weren't compared. RPBE has no dispersion term, so can put a state that dispersion binds, as it does a large adsorbed molecule, far too high. The methods' agreement is therefore also counted without it. A value “on a cluster” is a hybrid's on the slab, corrected to the named method on a cluster that is cut from it, and so isn't independent of that hybrid's."], "members": [{"member": "F", "r²SCAN+rVV10": 1.77, "HSE06-D3(BJ)": 1.88, "rev-vdW-DF2": 1.69, "RPBE": 1.74, "ωB97M-V on a cluster": 1.95}, {"member": "Cl", "note": "Its own record lists a doubt.", "r²SCAN+rVV10": 1.92, "HSE06-D3(BJ)": 1.99, "rev-vdW-DF2": 1.8, "RPBE": 2.43, "ωB97M-V on a cluster": 2.18}], "agreement": {"margin": 0.03, "all methods but RPBE and ωB97M-V on a cluster": {"on_each_member's_sign": {"agree": 2, "disagree": 0}, "on_each_pair's_order": {"agree": 1, "disagree": 0}}, "all methods": {"on_each_member's_sign": {"agree": 2, "disagree": 0}, "on_each_pair's_order": {"agree": 1, "disagree": 0}}, "HSE06-D3(BJ) against r²SCAN+rVV10": {"on_each_member's_sign": {"agree": 2, "disagree": 0}, "on_each_pair's_order": {"agree": 1, "disagree": 0}, "mean_difference": 0.09, "mean_absolute_difference_as_percent_of_the_mean_size": 4.9, "mean_absolute_difference_in_changes_between_members_as_percent_of_their_mean_size": 26.7}, "rev-vdW-DF2 against r²SCAN+rVV10": {"on_each_member's_sign": {"agree": 2, "disagree": 0}, "on_each_pair's_order": {"agree": 1, "disagree": 0}, "mean_difference": -0.1, "mean_absolute_difference_as_percent_of_the_mean_size": 5.4, "mean_absolute_difference_in_changes_between_members_as_percent_of_their_mean_size": 26.7}, "RPBE against r²SCAN+rVV10": {"on_each_member's_sign": {"agree": 2, "disagree": 0}, "on_each_pair's_order": {"agree": 1, "disagree": 0}, "mean_difference": 0.24, "mean_absolute_difference_as_percent_of_the_mean_size": 14.6, "mean_absolute_difference_in_changes_between_members_as_percent_of_their_mean_size": 360.0}, "ωB97M-V on a cluster against r²SCAN+rVV10": {"on_each_member's_sign": {"agree": 2, "disagree": 0}, "on_each_pair's_order": {"agree": 1, "disagree": 0}, "mean_difference": 0.22, "mean_absolute_difference_as_percent_of_the_mean_size": 11.9, "mean_absolute_difference_in_changes_between_members_as_percent_of_their_mean_size": 53.3}}}, {"quantity": "the largest rise on the whole way from the reactants to the products, any desorption included, in eV", "methods_and_checks": ["Plane-wave PAW DFT on slabs in VASP 6.6.1, with no zero-point terms. A learned potential proposed the structures, r²SCAN+rVV10 converged them, and any other method is a single point on those. Where 17 saddles from the same search were set against experiments, mostly for small molecules on silicon and metals, r²SCAN+rVV10's energy from the gas was off by 0.38 eV on average (70% of their mean size), and too low in 16. Against seven measured activation energies of eliminations from silanes, halodisilanes and germanes in the gas, r²SCAN+rVV10 with zero-point terms was off by 0.18 eV on average (8%), and missed our mark on the changes between like reactions (0.28 eV off, or about 100% of their mean size). On those molecules ωB97M-V (7%) and CCSD(T) (5%) met our marks. The highest step of one atom's removal didn't predict the measured activation energies of eight whole etches of Si and SiO₂, and missed our mark. Three of those, all by halogens or their atoms, had a stage for which no path to a stable product was found, and the other five were off by 0.8 eV on average (about 80%). These checks, and any counts of repeated searches, are from calculations in our DFT code, another code. The quickest 26 of 28 steps that were searched afresh in both codes had the same sort of outcome, though in one a search found only a part of the path. Their r²SCAN+rVV10 barriers and other energies differed by a mean 0.018 eV (under 2%), and by at most 0.05 eV but for two reaction energies (0.13 and 0.28 eV), whose searches probably found different products. The other 2 weren't compared. RPBE has no dispersion term, so can put a state that dispersion binds, as it does a large adsorbed molecule, far too high. The methods' agreement is therefore also counted without it. A value “on a cluster” is a hybrid's on the slab, corrected to the named method on a cluster that is cut from it, and so isn't independent of that hybrid's."], "members": [{"member": "F", "r²SCAN+rVV10": 1.77, "HSE06-D3(BJ)": 1.88, "rev-vdW-DF2": 1.69, "RPBE": 1.74, "ωB97M-V on a cluster": 1.95}, {"member": "Cl", "note": "Its own record lists a doubt.", "r²SCAN+rVV10": 1.92, "HSE06-D3(BJ)": 1.99, "rev-vdW-DF2": 1.8, "RPBE": 2.49, "ωB97M-V on a cluster": 2.18}], "agreement": {"margin": 0.03, "all methods but RPBE and ωB97M-V on a cluster": {"on_each_member's_sign": {"agree": 2, "disagree": 0}, "on_each_pair's_order": {"agree": 1, "disagree": 0}}, "all methods": {"on_each_member's_sign": {"agree": 2, "disagree": 0}, "on_each_pair's_order": {"agree": 1, "disagree": 0}}, "HSE06-D3(BJ) against r²SCAN+rVV10": {"on_each_member's_sign": {"agree": 2, "disagree": 0}, "on_each_pair's_order": {"agree": 1, "disagree": 0}, "mean_difference": 0.09, "mean_absolute_difference_as_percent_of_the_mean_size": 4.9, "mean_absolute_difference_in_changes_between_members_as_percent_of_their_mean_size": 26.7}, "rev-vdW-DF2 against r²SCAN+rVV10": {"on_each_member's_sign": {"agree": 2, "disagree": 0}, "on_each_pair's_order": {"agree": 1, "disagree": 0}, "mean_difference": -0.1, "mean_absolute_difference_as_percent_of_the_mean_size": 5.4, "mean_absolute_difference_in_changes_between_members_as_percent_of_their_mean_size": 26.7}, "RPBE against r²SCAN+rVV10": {"on_each_member's_sign": {"agree": 2, "disagree": 0}, "on_each_pair's_order": {"agree": 1, "disagree": 0}, "mean_difference": 0.27, "mean_absolute_difference_as_percent_of_the_mean_size": 16.3, "mean_absolute_difference_in_changes_between_members_as_percent_of_their_mean_size": 400.0}, "ωB97M-V on a cluster against r²SCAN+rVV10": {"on_each_member's_sign": {"agree": 2, "disagree": 0}, "on_each_pair's_order": {"agree": 1, "disagree": 0}, "mean_difference": 0.22, "mean_absolute_difference_as_percent_of_the_mean_size": 11.9, "mean_absolute_difference_in_changes_between_members_as_percent_of_their_mean_size": 53.3}}}, {"quantity": "the saddle's energy from the gas, in eV", "methods_and_checks": ["Plane-wave PAW DFT on slabs in VASP 6.6.1, with no zero-point terms. A learned potential proposed the structures, r²SCAN+rVV10 converged them, and any other method is a single point on those. Where 17 saddles from the same search were set against experiments, mostly for small molecules on silicon and metals, r²SCAN+rVV10's energy from the gas was off by 0.38 eV on average (70% of their mean size), and too low in 16. Against seven measured activation energies of eliminations from silanes, halodisilanes and germanes in the gas, r²SCAN+rVV10 with zero-point terms was off by 0.18 eV on average (8%), and missed our mark on the changes between like reactions (0.28 eV off, or about 100% of their mean size). On those molecules ωB97M-V (7%) and CCSD(T) (5%) met our marks. The highest step of one atom's removal didn't predict the measured activation energies of eight whole etches of Si and SiO₂, and missed our mark. Three of those, all by halogens or their atoms, had a stage for which no path to a stable product was found, and the other five were off by 0.8 eV on average (about 80%). These checks, and any counts of repeated searches, are from calculations in our DFT code, another code. The quickest 26 of 28 steps that were searched afresh in both codes had the same sort of outcome, though in one a search found only a part of the path. Their r²SCAN+rVV10 barriers and other energies differed by a mean 0.018 eV (under 2%), and by at most 0.05 eV but for two reaction energies (0.13 and 0.28 eV), whose searches probably found different products. The other 2 weren't compared. RPBE has no dispersion term, so can put a state that dispersion binds, as it does a large adsorbed molecule, far too high. The methods' agreement is therefore also counted without it. A value “on a cluster” is a hybrid's on the slab, corrected to the named method on a cluster that is cut from it, and so isn't independent of that hybrid's."], "members": [{"member": "F", "r²SCAN+rVV10": 1.34, "HSE06-D3(BJ)": 1.57, "rev-vdW-DF2": 1.34, "RPBE": 1.75, "ωB97M-V on a cluster": 1.6}, {"member": "Cl", "note": "Its own record lists a doubt.", "r²SCAN+rVV10": 1.75, "HSE06-D3(BJ)": 1.81, "rev-vdW-DF2": 1.64, "RPBE": 2.49, "ωB97M-V on a cluster": 2.02}], "agreement": {"margin": 0.03, "all methods but RPBE and ωB97M-V on a cluster": {"on_each_member's_sign": {"agree": 2, "disagree": 0}, "on_each_pair's_order": {"agree": 1, "disagree": 0}}, "all methods": {"on_each_member's_sign": {"agree": 2, "disagree": 0}, "on_each_pair's_order": {"agree": 1, "disagree": 0}}, "HSE06-D3(BJ) against r²SCAN+rVV10": {"on_each_member's_sign": {"agree": 2, "disagree": 0}, "on_each_pair's_order": {"agree": 1, "disagree": 0}, "mean_difference": 0.145, "mean_absolute_difference_as_percent_of_the_mean_size": 9.4, "mean_absolute_difference_in_changes_between_members_as_percent_of_their_mean_size": 41.5}, "rev-vdW-DF2 against r²SCAN+rVV10": {"on_each_member's_sign": {"agree": 2, "disagree": 0}, "on_each_pair's_order": {"agree": 1, "disagree": 0}, "mean_difference": -0.055, "mean_absolute_difference_as_percent_of_the_mean_size": 3.6, "mean_absolute_difference_in_changes_between_members_as_percent_of_their_mean_size": 26.8}, "RPBE against r²SCAN+rVV10": {"on_each_member's_sign": {"agree": 2, "disagree": 0}, "on_each_pair's_order": {"agree": 1, "disagree": 0}, "mean_difference": 0.575, "mean_absolute_difference_as_percent_of_the_mean_size": 37.2, "mean_absolute_difference_in_changes_between_members_as_percent_of_their_mean_size": 80.5}, "ωB97M-V on a cluster against r²SCAN+rVV10": {"on_each_member's_sign": {"agree": 2, "disagree": 0}, "on_each_pair's_order": {"agree": 1, "disagree": 0}, "mean_difference": 0.265, "mean_absolute_difference_as_percent_of_the_mean_size": 17.2, "mean_absolute_difference_in_changes_between_members_as_percent_of_their_mean_size": 2.4}}}, {"quantity": "the adsorption energy, in eV", "methods_and_checks": ["Plane-wave PAW DFT on slabs in VASP 6.6.1, with no zero-point terms. A learned potential proposed the structures, r²SCAN+rVV10 converged them, and any other method is a single point on those. Where 17 saddles from the same search were set against experiments, mostly for small molecules on silicon and metals, r²SCAN+rVV10's energy from the gas was off by 0.38 eV on average (70% of their mean size), and too low in 16. Against seven measured activation energies of eliminations from silanes, halodisilanes and germanes in the gas, r²SCAN+rVV10 with zero-point terms was off by 0.18 eV on average (8%), and missed our mark on the changes between like reactions (0.28 eV off, or about 100% of their mean size). On those molecules ωB97M-V (7%) and CCSD(T) (5%) met our marks. The highest step of one atom's removal didn't predict the measured activation energies of eight whole etches of Si and SiO₂, and missed our mark. Three of those, all by halogens or their atoms, had a stage for which no path to a stable product was found, and the other five were off by 0.8 eV on average (about 80%). These checks, and any counts of repeated searches, are from calculations in our DFT code, another code. The quickest 26 of 28 steps that were searched afresh in both codes had the same sort of outcome, though in one a search found only a part of the path. Their r²SCAN+rVV10 barriers and other energies differed by a mean 0.018 eV (under 2%), and by at most 0.05 eV but for two reaction energies (0.13 and 0.28 eV), whose searches probably found different products. The other 2 weren't compared. RPBE has no dispersion term, so can put a state that dispersion binds, as it does a large adsorbed molecule, far too high. The methods' agreement is therefore also counted without it. A value “on a cluster” is a hybrid's on the slab, corrected to the named method on a cluster that is cut from it, and so isn't independent of that hybrid's."], "members": [{"member": "F", "r²SCAN+rVV10": -0.43, "HSE06-D3(BJ)": -0.3, "rev-vdW-DF2": -0.36, "RPBE": 0.01, "ωB97M-V on a cluster": -0.35}, {"member": "Cl", "note": "Its own record lists a doubt.", "r²SCAN+rVV10": -0.17, "HSE06-D3(BJ)": -0.17, "rev-vdW-DF2": -0.16, "RPBE": 0.06, "ωB97M-V on a cluster": -0.16}], "agreement": {"margin": 0.03, "all methods but RPBE and ωB97M-V on a cluster": {"on_each_member's_sign": {"agree": 2, "disagree": 0}, "on_each_pair's_order": {"agree": 1, "disagree": 0}}, "all methods": {"on_each_member's_sign": {"agree": 0, "disagree": 1, "too_close_to_tell": 1}, "on_each_pair's_order": {"agree": 1, "disagree": 0}}, "HSE06-D3(BJ) against r²SCAN+rVV10": {"on_each_member's_sign": {"agree": 2, "disagree": 0}, "on_each_pair's_order": {"agree": 1, "disagree": 0}, "mean_difference": 0.065, "mean_absolute_difference_as_percent_of_the_mean_size": 21.7, "mean_absolute_difference_in_changes_between_members_as_percent_of_their_mean_size": 50.0}, "rev-vdW-DF2 against r²SCAN+rVV10": {"on_each_member's_sign": {"agree": 2, "disagree": 0}, "on_each_pair's_order": {"agree": 1, "disagree": 0}, "mean_difference": 0.04, "mean_absolute_difference_as_percent_of_the_mean_size": 13.3, "mean_absolute_difference_in_changes_between_members_as_percent_of_their_mean_size": 23.1}, "RPBE against r²SCAN+rVV10": {"on_each_member's_sign": {"agree": 0, "disagree": 1, "too_close_to_tell": 1}, "on_each_pair's_order": {"agree": 1, "disagree": 0}, "mean_difference": 0.335, "mean_absolute_difference_as_percent_of_the_mean_size": 111.7, "mean_absolute_difference_in_changes_between_members_as_percent_of_their_mean_size": 80.8}, "ωB97M-V on a cluster against r²SCAN+rVV10": {"on_each_member's_sign": {"agree": 2, "disagree": 0}, "on_each_pair's_order": {"agree": 1, "disagree": 0}, "mean_difference": 0.045, "mean_absolute_difference_as_percent_of_the_mean_size": 15.0, "mean_absolute_difference_in_changes_between_members_as_percent_of_their_mean_size": 26.9}}}, {"quantity": "the reaction energy, in eV", "methods_and_checks": ["Plane-wave PAW DFT on slabs in VASP 6.6.1, with no zero-point terms. A learned potential proposed the structures, r²SCAN+rVV10 converged them, and any other method is a single point on those. Where 17 saddles from the same search were set against experiments, mostly for small molecules on silicon and metals, r²SCAN+rVV10's energy from the gas was off by 0.38 eV on average (70% of their mean size), and too low in 16. Against seven measured activation energies of eliminations from silanes, halodisilanes and germanes in the gas, r²SCAN+rVV10 with zero-point terms was off by 0.18 eV on average (8%), and missed our mark on the changes between like reactions (0.28 eV off, or about 100% of their mean size). On those molecules ωB97M-V (7%) and CCSD(T) (5%) met our marks. The highest step of one atom's removal didn't predict the measured activation energies of eight whole etches of Si and SiO₂, and missed our mark. Three of those, all by halogens or their atoms, had a stage for which no path to a stable product was found, and the other five were off by 0.8 eV on average (about 80%). These checks, and any counts of repeated searches, are from calculations in our DFT code, another code. The quickest 26 of 28 steps that were searched afresh in both codes had the same sort of outcome, though in one a search found only a part of the path. Their r²SCAN+rVV10 barriers and other energies differed by a mean 0.018 eV (under 2%), and by at most 0.05 eV but for two reaction energies (0.13 and 0.28 eV), whose searches probably found different products. The other 2 weren't compared. RPBE has no dispersion term, so can put a state that dispersion binds, as it does a large adsorbed molecule, far too high. The methods' agreement is therefore also counted without it. A value “on a cluster” is a hybrid's on the slab, corrected to the named method on a cluster that is cut from it, and so isn't independent of that hybrid's."], "members": [{"member": "F", "r²SCAN+rVV10": -0.99, "HSE06-D3(BJ)": -0.78, "rev-vdW-DF2": -0.77, "RPBE": -0.32, "ωB97M-V on a cluster": -0.92}, {"member": "Cl", "note": "Its own record lists a doubt.", "r²SCAN+rVV10": -0.24, "HSE06-D3(BJ)": -0.28, "rev-vdW-DF2": -0.16, "RPBE": 0.66, "ωB97M-V on a cluster": -0.28}], "agreement": {"margin": 0.03, "all methods but RPBE and ωB97M-V on a cluster": {"on_each_member's_sign": {"agree": 2, "disagree": 0}, "on_each_pair's_order": {"agree": 1, "disagree": 0}}, "all methods": {"on_each_member's_sign": {"agree": 1, "disagree": 1}, "on_each_pair's_order": {"agree": 1, "disagree": 0}}, "HSE06-D3(BJ) against r²SCAN+rVV10": {"on_each_member's_sign": {"agree": 2, "disagree": 0}, "on_each_pair's_order": {"agree": 1, "disagree": 0}, "mean_difference": 0.085, "mean_absolute_difference_as_percent_of_the_mean_size": 20.3, "mean_absolute_difference_in_changes_between_members_as_percent_of_their_mean_size": 33.3}, "rev-vdW-DF2 against r²SCAN+rVV10": {"on_each_member's_sign": {"agree": 2, "disagree": 0}, "on_each_pair's_order": {"agree": 1, "disagree": 0}, "mean_difference": 0.15, "mean_absolute_difference_as_percent_of_the_mean_size": 24.4, "mean_absolute_difference_in_changes_between_members_as_percent_of_their_mean_size": 18.7}, "RPBE against r²SCAN+rVV10": {"on_each_member's_sign": {"agree": 1, "disagree": 1}, "on_each_pair's_order": {"agree": 1, "disagree": 0}, "mean_difference": 0.785, "mean_absolute_difference_as_percent_of_the_mean_size": 127.6, "mean_absolute_difference_in_changes_between_members_as_percent_of_their_mean_size": 30.7}, "ωB97M-V on a cluster against r²SCAN+rVV10": {"on_each_member's_sign": {"agree": 2, "disagree": 0}, "on_each_pair's_order": {"agree": 1, "disagree": 0}, "mean_difference": 0.015, "mean_absolute_difference_as_percent_of_the_mean_size": 8.9, "mean_absolute_difference_in_changes_between_members_as_percent_of_their_mean_size": 14.7}}}]}